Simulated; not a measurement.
{"formula": "Y2ZrIr2In3", "space_group": "Amm2", "property": "optical response and colour of a metal", "method": {"name": "r²SCAN", "program": "dft", "known_error": "In our tests on 21 metals, its reflectance near 633 nm missed the measured one by 4 percentage points in the median, but by 19 to 28 in copper, TiN and AuAl₂, and in an earlier test by 38 in VN."}, "notes": ["The spectrum is that of independent particles, without local fields or spin–orbit coupling. The free electrons' damping isn't calculated, but taken as 0.1 eV. The transitions between bands are smeared by 0.1 eV, and their lifetimes, which would smooth peaks and dips, are left out.", "A reflectance is a flat surface's at normal incidence, and the colour is that of its mirror reflection in daylight. They and ε are means over polarisations. The film is free-standing and has that mean ε, and the sunlight is AM1.5G. The sphere is far smaller than the wavelength, and a value for a range is a mean over photon energy.", "The lowest plasmon is taken as the first energy at which ε₁ rises through zero with an ε₂ under 2, or under 5 if that zero is sharp. The strongest peak of energy loss can lie far higher. Over 8 eV ε₁ often grazes zero, so the plasmon can be many eV wide, and another zero could have counted. Its energy hasn't been tested against measurement."], "values": {"unscreened_plasma_energy_of_free_electrons_eV": 3.65, "least_unscreened_plasma_energy_over_polarisations_eV": 2.79, "polarisation_of_plasmon_and_onset": "along a", "lowest_plasmon_eV": 14.01, "interband_onset_eV": null, "reflectance_percent": {"450 nm": 51, "550 nm": 55, "633 nm": 56, "650 nm": 56}, "permittivity_at_633_nm": {"ε1": -1.8, "ε2": 21}, "interband_ε2": {"0.5 eV": 89, "0.75 eV": 60, "1 eV": 41, "1.25 eV": 34, "1.5 eV": 26, "2 eV": 21, "3 eV": 14, "5 eV": 8.1}, "plasmonic_quality_−ε1/ε2_at_633_nm": 0.09, "colour_CIELAB": {"L*": 79, "a*": 0, "b*": 4, "C*": 4}, "sunlight_absorbed_by_an_opaque_piece_percent": 38, "daylight_through_a_10_nm_film_percent": 24, "width_of_hyperbolic_range_eV": 0.0, "absorption_of_a_small_sphere_in_water_um2_per_um3": {"400 to 700 nm": 16, "700 to 1350 nm": 4.7}, "mean_interband_ε2_from_800_to_2500_nm": 46}, "structure": {"cell": {"a": 3.517, "b": 13.088, "c": 7.641}, "sites": [["Y", "4d", 0, 0.2101, 0], ["Zr", "2a", 0, 0, 0.3582], ["Ir", "4e", 0.5, 0.1557, 0.2942], ["In", "2b", 0.5, 0, 0.0217], ["In", "4e", 0.5, 0.1143, 0.6686]], "relaxed_in": "r²SCAN", "starting_structure": "a calculated one from the Open Quantum Materials Database"}, "ground_state": {"method": "r²SCAN", "program": "dft", "energy_above_hull_meV_per_atom": 64, "magnetic_order": "none"}, "notes_on_the_results": {"notes": ["The free electrons' plasma energy is 3.65 eV (4.8 along a, 2.8 along b and 3.0 along c). The plasmon is given for light polarised along a, where the crystal conducts best. That polarisation's ε₁ first rises through zero at 2.97 eV, but with an ε₂ of 11 that is too damped to count as a plasmon. The lowest zero that is sharp, or has little loss, is the plasmon at 14.01 eV.", "For light polarised along a, the ε₂ of the transitions between bands is already over 1 at 0.3 eV, the lowest energy that is looked at, so no onset is given. A clear window, in which it stays under 1 just above the plasmon, is looked for only where the plasmon lies under 5 eV.", "At 633 nm, by axis, ε is −3.3 + 15i along a, −2.8 + 23i along b and 0.64 + 24i along c. Depending on the polarisation, it reflects 54% along a, 58% along b and 56% along c, a contrast of 4 points.", "The absorption of a small sphere of it in water has no strong, clear peak between 0.5 and 5 eV, but rises to 66 μm² per μm³ by 5 eV. The sphere's plasmon needs ε₁ near −3.5 and a small ε₂.", "From 1.76 eV to 1.98 eV, ε₁ is negative for one polarisation and positive for another, and that is the widest of several such stretches. But to count as hyperbolic it has to be larger in size than ε₂ in both, and no such range is 0.05 eV wide. Within that stretch it comes nearest at 1.88 eV, where ε is −5.0 + 14i along a, −2.9 + 24i along b and 1.7 + 23i along c."]}, "run_times": {"this_property": ["r²SCAN single point with independent-particle optics (8 atoms, 336 k-points, 84-point k-mesh for the optics, 132 bands, k·p interpolation between the k-points): 96 s on 4 vCPUs (AMD EPYC)."]}}